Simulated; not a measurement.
{"material": "Al₀.₇₅Ga₀.₂₅As₀.₃₇₅P₀.₄₃₇₅Sb₀.₁₈₇₅/Ge on Ge(110)", "family": "junctions between semiconductors of different families", "design": {"substrate": "Ge", "face": "110", "first": "Al0.75Ga0.25As0.375P0.4375Sb0.1875", "second": "Ge"}, "junction": "Al₀.₇₅Ga₀.₂₅As₀.₃₇₅P₀.₄₃₇₅Sb₀.₁₈₇₅/Ge on Ge(110)", "substrate": "Ge", "face": "110", "method": "VASP. Each layer is strained to the substrate's lattice and relaxed in r²SCAN+rVV10. Its band edges are HSE06's, plus the shift that spin–orbit coupling gives the valence edge in r²SCAN. A superlattice of the two, relaxed in r²SCAN, lines them up. An alloy's conduction edge is the centre of its lowest unfolded valley. Its valence edge comes from the centre of its cell's three top levels, split again by the standard three-band formula, with its parents' calculated splitting under this strain and the cell's own strength of spin–orbit coupling.", "check_against_measurements": {"summary": "Against 14 measured junctions between families, the barrier for holes missed by 0.38 eV on average and by up to 0.75. Ten have germanium or its tin alloy as one side, six of them from one laboratory, and all ten steps came out too large in size. Only two join a III–V to a II–VI, and both came out about 0.2 eV too small. The other two, with silicon and copper chloride, came out 0.6 eV too small, and silicon-rich layers were left out of these rules after that was seen. Ten were measured on (001), where the offset depends on the interface's make-up, and all were calculated on (110). Barriers for electrons missed by 0.34 on average, their changes were no better than predicting none, and the gaps weren't scored.", "properties": {"barrier for holes": {"bar": "missed, with values 0.38 eV off on average against a bar of 0.34, though its error in a change is 0.17 where predicting no change has 0.49", "least_change_taken_as_resolved": "0.65 eV"}}, "failed": {"barrier for electrons": "an error in a change of 0.34 eV, against a bar of 0.17 and 0.33 for predicting no change"}}, "limits": "The atoms are at rest and the interfaces abrupt. Each layer is taken as coherent and uniform, whether or not it could be grown so. This method's gaps are mostly too small, by up to about 0.3 eV in cubic III–V compounds, 0.5 in cubic II–VI ones and 0.9 in ZnO, so it can close a narrow gap that is really open. Real interfaces between families mix and dope each other, which is left out. Against the centre of the top levels in cells of 256 atoms, in r²SCAN without spin–orbit coupling, an alloy's valence edge was mostly within 0.04 eV, but up to 0.12 too low in alloys of very unlike anions, whose highest, partly localised level lay up to 0.18 above it. The small cell also mixes the valleys, so the conduction edge can lie 0.3 eV above the cell's lowest level, and is then uncertain by about 0.1.", "definition": "A barrier is the step in energy that a carrier meets in passing from the first layer into the second, as the mean of the superlattice's two interfaces. For electrons it is the second layer's conduction edge less the first's, and for holes the first layer's valence edge less the second's.", "barriers_eV": {"HSE06": {"electrons": 0.003, "holes": -0.912}, "HSE06 with spin–orbit coupling": {"electrons": 0.003, "holes": -0.903}}, "alignment_as_calculated": "of type II, with electrons in the first layer and holes in the second, whose edges lie 0.71 eV apart, though its smaller barrier is near enough to zero for the method's error to change the type", "first_layer": {"material": "Al0.75Ga0.25As0.375P0.4375Sb0.1875", "cell": "one special quasirandom structure of 32 atoms", "unstrained_a_by_Vegards_law_A": 5.664, "mean_strain_in_plane_percent": -0.25, "strain_along_growth_axis_percent": 0.14, "mean_tensile_stress_in_plane_GPa": -0.2, "mean_bond_lengths_A": {"Al–As": 2.458, "Al–P": 2.383, "Al–Sb": 2.601, "Ga–As": 2.455, "Ga–P": 2.399, "Ga–Sb": 2.582}, "band_gap_eV": {"HSE06": 1.72, "HSE06 with spin–orbit coupling": 1.616}, "HSE06_valleys_above_conduction_edge_eV": {"X": [0.09, 0.1, 0.0], "Δ": [0.18, 0.18, 0.11], "L": [0.74, 0.74, 0.66, 0.67], "Γ": [0.81]}, "splitting_of_top_two_valence_bands_from_its_parents_under_this_strain_eV": 0.021, "small_cells_own_highest_level_above_the_valence_edge_eV": 0.222, "structure_before_relaxing": {"cell_A": [[7.99, 0.0, 0.0], [0.0, 11.3, 0.0], [0.0, 0.0, 8.022]], "symbols": ["Al", "As", "Al", "P", "Al", "As", "Al", "Sb", "Al", "As", "Al", "P", "Al", "P", "Al", "Sb", "Al", "As", "Ga", "As", "Al", "P", "Al", "Sb", "Ga", "P", "Ga", "P", "Ga", "P", "Al", "As"], "positions_A": [[0.0, 0.0, 1.003], [0.0, 1.412, 3.008], [1.998, 2.825, 3.008], [1.998, 4.238, 1.003], [0.0, 0.0, 5.014], [0.0, 1.412, 7.019], [1.998, 2.825, 7.019], [1.998, 4.238, 5.014], [0.0, 5.65, 1.003], [0.0, 7.062, 3.008], [1.998, 8.475, 3.008], [1.998, 9.888, 1.003], [0.0, 5.65, 5.014], [0.0, 7.062, 7.019], [1.998, 8.475, 7.019], [1.998, 9.888, 5.014], [3.995, 0.0, 1.003], [3.995, 1.412, 3.008], [5.993, 2.825, 3.008], [5.993, 4.238, 1.003], [3.995, 0.0, 5.014], [3.995, 1.412, 7.019], [5.993, 2.825, 7.019], [5.993, 4.238, 5.014], [3.995, 5.65, 1.003], [3.995, 7.062, 3.008], [5.993, 8.475, 3.008], [5.993, 9.888, 1.003], [3.995, 5.65, 5.014], [3.995, 7.062, 7.019], [5.993, 8.475, 7.019], [5.993, 9.888, 5.014]]}, "structure_after_relaxing": {"cell_A": [[7.99, 0.0, 0.0], [0.0, 11.3, 0.0], [0.0, 0.0, 8.022]], "symbols": ["Al", "As", "Al", "P", "Al", "As", "Al", "Sb", "Al", "As", "Al", "P", "Al", "P", "Al", "Sb", "Al", "As", "Ga", "As", "Al", "P", "Al", "Sb", "Ga", "P", "Ga", "P", "Ga", "P", "Al", "As"], "positions_A": [[-0.008, -0.14, 1.001], [-0.007, 1.374, 2.935], [2.003, 2.8, 2.854], [2.018, 4.261, 0.984], [-0.094, 0.064, 5.01], [-0.005, 1.371, 7.09], [2.052, 2.753, 7.166], [2.007, 4.259, 5.023], [0.032, 5.618, 0.957], [-0.012, 7.098, 2.934], [2.048, 8.431, 2.846], [2.013, 9.87, 0.985], [0.004, 5.89, 5.071], [-0.013, 7.108, 7.109], [2.001, 8.386, 7.175], [2.011, 9.854, 5.022], [4.003, -0.096, 0.963], [4.002, 1.369, 2.943], [5.988, 2.793, 2.894], [5.985, 4.262, 0.978], [4.082, 0.11, 5.065], [3.998, 1.361, 7.098], [5.937, 2.719, 7.145], [5.986, 4.26, 5.033], [3.98, 5.665, 0.999], [4.004, 7.097, 2.935], [5.938, 8.5, 2.93], [5.977, 9.865, 0.984], [3.994, 5.896, 5.009], [4.003, 7.099, 7.088], [5.983, 8.453, 7.095], [5.972, 9.853, 5.029]]}}, "second_layer": {"material": "Ge", "cell": "four atoms", "unstrained_a_by_Vegards_law_A": 5.65, "mean_strain_in_plane_percent": 0.0, "strain_along_growth_axis_percent": -0.0, "mean_tensile_stress_in_plane_GPa": -0.1, "mean_bond_lengths_A": {"Ge–Ge": 2.447}, "band_gap_eV": {"HSE06": 0.812, "HSE06 with spin–orbit coupling": 0.716}, "HSE06_valleys_above_conduction_edge_eV": {"L": [-0.0, -0.0, 0.0, 0.0], "Γ": [0.09], "Δ": [0.24, 0.24, 0.24], "X": [0.44, 0.44, 0.44]}, "r2SCAN_splitting_of_top_two_valence_bands_eV": 0.0, "structure_before_relaxing": {"cell_A": [[3.995, 0.0, 0.0], [0.0, 5.65, 0.0], [0.0, 0.0, 3.995]], "symbols": ["Ge", "Ge", "Ge", "Ge"], "positions_A": [[0.0, 0.0, 0.999], [0.0, 1.412, 2.996], [1.998, 2.825, 2.996], [1.998, 4.238, 0.999]]}, "structure_after_relaxing": {"cell_A": [[3.995, 0.0, 0.0], [0.0, 5.65, 0.0], [0.0, 0.0, 3.995]], "symbols": ["Ge", "Ge", "Ge", "Ge"], "positions_A": [[0.0, 0.0, 0.999], [0.0, 1.412, 2.996], [1.998, 2.825, 2.996], [1.998, 4.238, 0.999]]}}, "superlattice_before_relaxing": {"cell_A": [[7.99, 0.0, 0.0], [0.0, 11.3, 0.0], [0.0, 0.0, 32.024]], "symbols": ["Al", "As", "Al", "P", "Al", "As", "Al", "Sb", "Al", "As", "Al", "P", "Al", "P", "Al", "Sb", "Al", "As", "Ga", "As", "Al", "P", "Al", "Sb", "Ga", "P", "Ga", "P", "Ga", "P", "Al", "As", "Al", "As", "Al", "P", "Al", "As", "Al", "Sb", "Al", "As", "Al", "P", "Al", "P", "Al", "Sb", "Al", "As", "Ga", "As", "Al", "P", "Al", "Sb", "Ga", "P", "Ga", "P", "Ga", "P", "Al", "As", "Ge", "Ge", "Ge", "Ge", "Ge", "Ge", "Ge", "Ge", "Ge", "Ge", "Ge", "Ge", "Ge", "Ge", "Ge", "Ge", "Ge", "Ge", "Ge", "Ge", "Ge", "Ge", "Ge", "Ge", "Ge", "Ge", "Ge", "Ge", "Ge", "Ge", "Ge", "Ge", "Ge", "Ge", "Ge", "Ge", "Ge", "Ge", "Ge", "Ge", "Ge", "Ge", "Ge", "Ge", "Ge", "Ge", "Ge", "Ge", "Ge", "Ge", "Ge", "Ge", "Ge", "Ge", "Ge", "Ge", "Ge", "Ge", "Ge", "Ge", "Ge", "Ge", "Ge", "Ge"], "positions_A": [[7.982, 11.16, 1.001], [7.984, 1.374, 2.935], [2.003, 2.8, 2.854], [2.018, 4.261, 0.984], [7.896, 0.064, 5.01], [7.985, 1.371, 7.09], [2.052, 2.753, 7.166], [2.007, 4.259, 5.023], [0.032, 5.618, 0.957], [7.978, 7.098, 2.934], [2.048, 8.431, 2.846], [2.013, 9.87, 0.985], [0.004, 5.89, 5.071], [7.977, 7.108, 7.109], [2.001, 8.386, 7.175], [2.011, 9.854, 5.022], [4.003, 11.204, 0.963], [4.002, 1.369, 2.943], [5.988, 2.793, 2.894], [5.985, 4.262, 0.978], [4.082, 0.11, 5.065], [3.998, 1.361, 7.098], [5.937, 2.719, 7.145], [5.986, 4.26, 5.033], [3.98, 5.665, 0.999], [4.004, 7.097, 2.935], [5.938, 8.5, 2.93], [5.977, 9.865, 0.984], [3.994, 5.896, 5.009], [4.003, 7.099, 7.088], [5.983, 8.453, 7.095], [5.972, 9.853, 5.029], [7.982, 11.16, 9.023], [7.984, 1.374, 10.957], [2.003, 2.8, 10.875], [2.018, 4.261, 9.006], [7.896, 0.064, 13.032], [7.985, 1.371, 15.111], [2.052, 2.753, 15.188], [2.007, 4.259, 13.045], [0.032, 5.618, 8.979], [7.978, 7.098, 10.956], [2.048, 8.431, 10.867], [2.013, 9.87, 9.007], [0.004, 5.89, 13.093], [7.977, 7.108, 15.131], [2.001, 8.386, 15.196], [2.011, 9.854, 13.044], [4.003, 11.204, 8.984], [4.002, 1.369, 10.965], [5.988, 2.793, 10.915], [5.985, 4.262, 8.999], [4.082, 0.11, 13.086], [3.998, 1.361, 15.12], [5.937, 2.719, 15.166], [5.986, 4.26, 13.055], [3.98, 5.665, 9.02], [4.004, 7.097, 10.957], [5.938, 8.5, 10.952], [5.977, 9.865, 9.006], [3.994, 5.896, 13.031], [4.003, 7.099, 15.109], [5.983, 8.453, 15.116], [5.972, 9.853, 13.05], [7.99, 0.0, 17.042], [7.99, 1.412, 19.04], [1.998, 2.825, 19.04], [1.998, 4.238, 17.042], [7.99, 0.0, 21.037], [7.99, 1.412, 23.035], [1.998, 2.825, 23.035], [1.998, 4.238, 21.037], [7.99, 0.0, 25.033], [7.99, 1.412, 27.03], [1.998, 2.825, 27.03], [1.998, 4.238, 25.033], [7.99, 0.0, 29.028], [7.99, 1.412, 31.025], [1.998, 2.825, 31.025], [1.998, 4.238, 29.028], [7.99, 5.65, 17.042], [7.99, 7.062, 19.04], [1.998, 8.475, 19.04], [1.998, 9.888, 17.042], [7.99, 5.65, 21.037], [7.99, 7.062, 23.035], [1.998, 8.475, 23.035], [1.998, 9.888, 21.037], [7.99, 5.65, 25.033], [7.99, 7.062, 27.03], [1.998, 8.475, 27.03], [1.998, 9.888, 25.033], [7.99, 5.65, 29.028], [7.99, 7.062, 31.025], [1.998, 8.475, 31.025], [1.998, 9.888, 29.028], [3.995, 0.0, 17.042], [3.995, 1.412, 19.04], [5.993, 2.825, 19.04], [5.993, 4.238, 17.042], [3.995, 0.0, 21.037], [3.995, 1.412, 23.035], [5.993, 2.825, 23.035], [5.993, 4.238, 21.037], [3.995, 0.0, 25.033], [3.995, 1.412, 27.03], [5.993, 2.825, 27.03], [5.993, 4.238, 25.033], [3.995, 0.0, 29.028], [3.995, 1.412, 31.025], [5.993, 2.825, 31.025], [5.993, 4.238, 29.028], [3.995, 5.65, 17.042], [3.995, 7.062, 19.04], [5.993, 8.475, 19.04], [5.993, 9.888, 17.042], [3.995, 5.65, 21.037], [3.995, 7.062, 23.035], [5.993, 8.475, 23.035], [5.993, 9.888, 21.037], [3.995, 5.65, 25.033], [3.995, 7.062, 27.03], [5.993, 8.475, 27.03], [5.993, 9.888, 25.033], [3.995, 5.65, 29.028], [3.995, 7.062, 31.025], [5.993, 8.475, 31.025], [5.993, 9.888, 29.028]]}, "superlattice_after_relaxing": {"cell_A": [[7.99, 0.0, 0.0], [0.0, 11.3, 0.0], [0.0, 0.0, 32.024]], "symbols": ["Al", "As", "Al", "P", "Al", "As", "Al", "Sb", "Al", "As", "Al", "P", "Al", "P", "Al", "Sb", "Al", "As", "Ga", "As", "Al", "P", "Al", "Sb", "Ga", "P", "Ga", "P", "Ga", "P", "Al", "As", "Al", "As", "Al", "P", "Al", "As", "Al", "Sb", "Al", "As", "Al", "P", "Al", "P", "Al", "Sb", "Al", "As", "Ga", "As", "Al", "P", "Al", "Sb", "Ga", "P", "Ga", "P", "Ga", "P", "Al", "As", "Ge", "Ge", "Ge", "Ge", "Ge", "Ge", "Ge", "Ge", "Ge", "Ge", "Ge", "Ge", "Ge", "Ge", "Ge", "Ge", "Ge", "Ge", "Ge", "Ge", "Ge", "Ge", "Ge", "Ge", "Ge", "Ge", "Ge", "Ge", "Ge", "Ge", "Ge", "Ge", "Ge", "Ge", "Ge", "Ge", "Ge", "Ge", "Ge", "Ge", "Ge", "Ge", "Ge", "Ge", "Ge", "Ge", "Ge", "Ge", "Ge", "Ge", "Ge", "Ge", "Ge", "Ge", "Ge", "Ge", "Ge", "Ge", "Ge", "Ge", "Ge", "Ge", "Ge", "Ge"], "positions_A": [[7.987, 11.146, 0.986], [7.982, 1.29, 2.958], [2.006, 2.691, 2.836], [2.013, 4.182, 0.993], [7.895, -0.02, 5.021], [7.987, 1.298, 7.085], [2.052, 2.679, 7.134], [2.008, 4.184, 4.989], [0.047, 5.551, 1.017], [7.976, 7.03, 2.973], [2.046, 8.346, 2.805], [2.006, 9.819, 0.947], [0.005, 5.811, 5.09], [7.978, 7.032, 7.115], [2.002, 8.311, 7.146], [2.013, 9.776, 4.985], [3.999, 11.16, 0.983], [4.007, 1.281, 2.98], [5.988, 2.698, 2.851], [5.982, 4.204, 0.955], [4.085, 0.026, 5.087], [3.999, 1.29, 7.101], [5.939, 2.645, 7.111], [5.986, 4.184, 4.992], [3.956, 5.616, 1.033], [4.004, 7.023, 2.968], [5.937, 8.423, 2.925], [5.985, 9.822, 0.996], [3.995, 5.823, 5.024], [4.004, 7.024, 7.089], [5.984, 8.374, 7.079], [5.974, 9.776, 5.024], [7.984, 11.085, 9.01], [7.988, 1.293, 10.945], [2.004, 2.719, 10.837], [2.017, 4.181, 8.973], [7.892, -0.033, 13.01], [7.972, 1.339, 15.057], [2.055, 2.672, 15.136], [2.007, 4.179, 12.998], [0.034, 5.537, 8.972], [7.981, 7.018, 10.943], [2.047, 8.355, 10.837], [2.013, 9.795, 8.979], [0.003, 5.799, 13.073], [7.97, 7.055, 15.09], [2.002, 8.314, 15.179], [2.013, 9.771, 13.02], [4.003, 11.129, 8.979], [4.0, 1.29, 10.958], [5.99, 2.707, 10.891], [5.987, 4.181, 8.975], [4.088, 0.018, 13.072], [4.015, 1.319, 15.084], [5.936, 2.7, 15.183], [5.986, 4.177, 13.028], [3.979, 5.582, 9.006], [4.002, 7.02, 10.929], [5.939, 8.415, 10.906], [5.979, 9.792, 8.977], [3.997, 5.807, 12.99], [4.013, 7.046, 15.047], [5.985, 8.41, 15.048], [5.972, 9.771, 12.982], [7.989, -0.014, 17.107], [7.993, 1.513, 19.033], [1.997, 2.944, 19.061], [2.007, 4.266, 17.005], [7.991, 0.093, 21.035], [7.989, 1.498, 23.042], [1.997, 2.912, 23.067], [1.995, 4.323, 21.072], [7.991, 0.085, 25.041], [7.988, 1.499, 27.035], [1.997, 2.912, 27.066], [1.998, 4.326, 25.064], [7.994, 0.104, 29.041], [7.997, 1.421, 31.099], [2.0, 2.867, 31.034], [1.993, 4.332, 29.065], [7.983, 5.677, 17.036], [7.993, 7.15, 19.018], [2.0, 8.569, 19.089], [2.004, 9.892, 17.055], [7.989, 5.737, 21.028], [7.989, 7.153, 23.031], [1.998, 8.564, 23.067], [1.996, 9.976, 21.077], [7.989, 5.74, 25.033], [7.988, 7.146, 27.037], [1.997, 8.555, 27.057], [1.998, 9.972, 25.063], [7.988, 5.752, 29.045], [8.004, 7.079, 31.1], [1.993, 8.517, 30.996], [1.997, 9.986, 29.037], [3.996, 0.015, 17.072], [3.991, 1.518, 19.023], [5.992, 2.931, 19.079], [5.982, 4.271, 17.047], [3.993, 0.089, 21.024], [3.995, 1.497, 23.032], [5.992, 2.911, 23.065], [5.993, 4.322, 21.076], [3.994, 0.087, 25.035], [3.997, 1.499, 27.033], [5.993, 2.915, 27.044], [5.992, 4.327, 25.052], [3.991, 0.1, 29.037], [3.987, 1.422, 31.089], [5.989, 2.821, 30.967], [5.996, 4.325, 29.04], [4.002, 5.698, 17.024], [3.992, 7.152, 19.02], [5.989, 8.562, 19.054], [5.986, 9.897, 17.013], [3.995, 5.732, 21.027], [3.995, 7.151, 23.032], [5.992, 8.567, 23.058], [5.993, 9.974, 21.054], [3.996, 5.741, 25.04], [3.997, 7.145, 27.049], [5.993, 8.563, 27.074], [5.991, 9.973, 25.066], [3.997, 5.74, 29.056], [3.982, 7.091, 31.099], [5.997, 8.494, 31.053], [5.993, 9.982, 29.081]]}, "run_times": ["r²SCAN+rVV10 relaxation of a strained layer in VASP, 2 runs (4 to 32 atoms): 65 to 1,317 s each on 16 vCPUs (Intel Xeon).", "r²SCAN and HSE06 levels of a strained layer in VASP, 2 runs (4 to 32 atoms): 246 to 781 s each on 16 vCPUs (AMD EPYC, Intel Xeon).", "r²SCAN levels of a strained layer, without and with spin–orbit coupling, in VASP, 2 runs (4 to 32 atoms): 62 to 408 s each on 16 vCPUs (AMD EPYC, Intel Xeon).", "r²SCAN relaxation of the superlattice in VASP (128 atoms): 1,984 s on 60 vCPUs (Intel Xeon)."]}